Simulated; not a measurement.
{"material": "amorphous ScSmO₃ on GaN", "family": "amorphous insulators on GaN and silicon carbide", "design": {"channel": "GaN", "host": "Sc", "guest": "Sm", "share": 0.5, "nitrogen": 0}, "what": "one periodic stack of amorphous ScSmO₃ and GaN(0001), with two interfaces", "formula": "Ga120Sc21Sm21H18N120O72", "method": "Quenched from the melt with the learned potential PET-MAD, and partly relaxed in r²SCAN (our DFT code) with the channel's inner planes held. The barriers use this stack's line-up, HSE06 edges for the channel, and dielectric-dependent PBE0 edges for the vibrating glass. The channel is two mirrored halves, whose backs are capped with hydrogen and face each other across a gap.", "check_against_measurements": {"summary": "Barriers for holes were compared with 18 photoemission values from three groups, mostly of simple oxides on GaN. A change of insulator within one group's values was 0.63 eV off, against 1.03 eV for predicting no change, but among the metal oxides alone it was hardly better than predicting no change. Barriers for electrons failed the same check (1.6 eV off, no better than no change), and oxynitrides, the interface's own dipole and the other properties are unchecked.", "properties": {"barrier for holes": {"bar": "missed, with an error in a change of 0.63 eV, where 0.5 was allowed and predicting no change gives 1.03", "least_change_taken_as_resolved": "0.65 eV"}}, "failed": {"barrier for electrons": "an error in a change of 1.63 eV, against a bar of 0.50 and 1.60 for predicting no change"}}, "known_limit": "Against 12 measured cases on GaN and SiC, ten of this method's conduction edges were within about 0.8 eV, as often high as low. MgO's was about 3 eV too low, and that of an oxide of Al and Ti 1.5 eV too high. So a change in the barrier for electrons between insulators was no better than predicting none. Where our DFT code holds a lanthanide's 4f shell in the core, it uses pslibrary's PAW files with an added f projector. That projector was set by agreement with VASP, so a repeat in VASP isn't wholly independent.", "caveats": ["The learned potential treated Sm as Y. DFT has Sm with its 4f shell in the core, so the edges leave out any 4f levels.", "By our own rule, a cell is partly crystallised if its cations' strongest Bragg peak is over half a perfect crystal's. Glassy ones have 0.15 to 0.4 of it, and some lie between.", "The hybrid's gaps of these glasses can miss those of real films by about 2 eV either way. Silica's is 9.9 eV against a measured 8.9 (Afanas'ev and Stesmans, 2000), and MgO's barriers on GaN are 2.3 eV for holes and 0.1 for electrons, against a measured 1.2 and 2.8 (Supardan and colleagues, 2019)."], "quench_ps": 13.8, "partly_crystallised": false, "strongest_bragg_peak_of_the_cations": 0.286, "barriers_ev": {"electrons": 1.395, "holes": 1.035}, "r2scan_gap_at_one_k_point_ev": 2.268, "largest_force_left_ev_angstrom": 0.147, "structure_from_learned_potential": {"lattice_angstrom": [[9.567, 5.524, 0.0], [-9.567, 5.524, 0.0], [0.0, 0.0, 45.219]], "sites_fractional": [["Ga", 0.9981, 0.4923, 0.6177], ["Ga", 0.1617, 0.8259, 0.6207], ["Ga", 0.9972, 0.9952, 0.6206], ["Ga", 0.1689, 0.3299, 0.6196], ["Ga", 0.3319, 0.6633, 0.6198], ["Ga", 0.3321, 0.1668, 0.622], ["Ga", 0.4992, 0.4986, 0.621], ["Ga", 0.6651, 0.8291, 0.6203], ["Ga", 0.4974, 0.9995, 0.6206], ["Ga", 0.6655, 0.3395, 0.6242], ["Ga", 0.8346, 0.6674, 0.6172], ["Ga", 0.8387, 0.163, 0.6208], ["N", 0.166, 0.6633, 0.6056], ["N", 0.33, 0.9977, 0.6075], ["N", 0.1645, 0.1615, 0.6063], ["N", 0.3349, 0.4992, 0.6056], ["N", 0.4996, 0.8328, 0.6068], ["N", 0.4989, 0.3313, 0.6071], ["N", 0.664, 0.6644, 0.6057], ["N", 0.8308, 0.9944, 0.6061], ["N", 0.6691, 0.1693, 0.609], ["N", 0.8312, 0.496, 0.6058], ["N", 0.0017, 0.8338, 0.6049], ["N", 0.001, 0.3269, 0.6053], ["Ga", 0.1669, 0.6668, 0.5627], ["Ga", 0.3326, 1.0, 0.5638], ["Ga", 0.1665, 0.1657, 0.5633], ["Ga", 0.3339, 0.5, 0.5629], ["Ga", 0.5002, 0.8334, 0.5633], ["Ga", 0.5002, 0.333, 0.5638], ["Ga", 0.6656, 0.6663, 0.5628], ["Ga", 0.8332, 0.9992, 0.563], ["Ga", 0.6674, 0.168, 0.5644], ["Ga", 0.8321, 0.4984, 0.5629], ["Ga", 0.0008, 0.8341, 0.5625], ["Ga", 0.0002, 0.332, 0.5626], ["N", 0.0, 0.5, 0.5489], ["N", 0.1667, 0.8333, 0.5489], ["N", 0.0, 0.0, 0.5489], ["N", 0.1667, 0.3333, 0.5489], ["N", 0.3333, 0.6667, 0.5489], ["N", 0.3333, 0.1667, 0.5489], ["N", 0.5, 0.5, 0.5489], ["N", 0.6667, 0.8333, 0.5489], ["N", 0.5, 0.0, 0.5489], ["N", 0.6667, 0.3333, 0.5489], ["N", 0.8333, 0.6667, 0.5489], ["N", 0.8333, 0.1667, 0.5489], ["Ga", 0.0, 0.5, 0.5056], ["Ga", 0.1667, 0.8333, 0.5056], ["Ga", 0.0, 0.0, 0.5056], ["Ga", 0.1667, 0.3333, 0.5056], ["Ga", 0.3333, 0.6667, 0.5056], ["Ga", 0.3333, 0.1667, 0.5056], ["Ga", 0.5, 0.5, 0.5056], ["Ga", 0.6667, 0.8333, 0.5056], ["Ga", 0.5, 0.0, 0.5056], ["Ga", 0.6667, 0.3333, 0.5056], ["Ga", 0.8333, 0.6667, 0.5056], ["Ga", 0.8333, 0.1667, 0.5056], ["N", 0.1667, 0.6667, 0.4915], ["N", 0.3333, 1.0, 0.4915], ["N", 0.1667, 0.1667, 0.4915], ["N", 0.3333, 0.5, 0.4915], ["N", 0.5, 0.8333, 0.4915], ["N", 0.5, 0.3333, 0.4915], ["N", 0.6667, 0.6667, 0.4915], ["N", 0.8333, 1.0, 0.4915], ["N", 0.6667, 0.1667, 0.4915], ["N", 0.8333, 0.5, 0.4915], ["N", 0.0, 0.8333, 0.4915], ["N", 1.0, 0.3333, 0.4915], ["Ga", 0.1667, 0.6667, 0.4482], ["Ga", 0.3333, 1.0, 0.4482], ["Ga", 0.1667, 0.1667, 0.4482], ["Ga", 0.3333, 0.5, 0.4482], ["Ga", 0.5, 0.8333, 0.4482], ["Ga", 0.5, 0.3333, 0.4482], ["Ga", 0.6667, 0.6667, 0.4482], ["Ga", 0.8333, 1.0, 0.4482], ["Ga", 0.6667, 0.1667, 0.4482], ["Ga", 0.8333, 0.5, 0.4482], ["Ga", 0.0, 0.8333, 0.4482], ["Ga", 1.0, 0.3333, 0.4482], ["N", 0.0, 0.5, 0.434], ["N", 0.1667, 0.8333, 0.434], ["N", 0.0, 0.0, 0.434], ["N", 0.1667, 0.3333, 0.434], ["N", 0.3333, 0.6667, 0.434], ["N", 0.3333, 0.1667, 0.434], ["N", 0.5, 0.5, 0.434], ["N", 0.6667, 0.8333, 0.434], ["N", 0.5, 0.0, 0.434], ["N", 0.6667, 0.3333, 0.434], ["N", 0.8333, 0.6667, 0.434], ["N", 0.8333, 0.1667, 0.434], ["Ga", 0.0, 0.5, 0.3907], ["Ga", 0.1667, 0.8333, 0.3907], ["Ga", 0.0, 0.0, 0.3907], ["Ga", 0.1667, 0.3333, 0.3907], ["Ga", 0.3333, 0.6667, 0.3907], ["Ga", 0.3333, 0.1667, 0.3907], ["Ga", 0.5, 0.5, 0.3907], ["Ga", 0.6667, 0.8333, 0.3907], ["Ga", 0.5, 0.0, 0.3907], ["Ga", 0.6667, 0.3333, 0.3907], ["Ga", 0.8333, 0.6667, 0.3907], ["Ga", 0.8333, 0.1667, 0.3907], ["N", 0.1667, 0.6667, 0.3766], ["N", 0.3333, 1.0, 0.3766], ["N", 0.1667, 0.1667, 0.3766], ["N", 0.3333, 0.5, 0.3766], ["N", 0.5, 0.8333, 0.3766], ["N", 0.5, 0.3333, 0.3766], ["N", 0.6667, 0.6667, 0.3766], ["N", 0.8333, 1.0, 0.3766], ["N", 0.6667, 0.1667, 0.3766], ["N", 0.8333, 0.5, 0.3766], ["N", 0.0, 0.8333, 0.3766], ["N", 1.0, 0.3333, 0.3766], ["H", 0.3333, 1.0, 0.354], ["H", 0.1667, 0.1667, 0.354], ["H", 0.3333, 0.5, 0.354], ["H", 0.5, 0.8333, 0.354], ["H", 0.6667, 0.6667, 0.354], ["H", 0.6667, 0.1667, 0.354], ["H", 0.8333, 0.5, 0.354], ["H", 0.0, 0.8333, 0.354], ["H", 1.0, 0.3333, 0.354], ["Ga", 0.0019, 0.5064, 0.9994], ["Ga", 0.1715, 0.8374, 0.0], ["Ga", 0.0063, 0.0097, 0.9986], ["Ga", 0.1634, 0.3362, 0.9974], ["Ga", 0.3384, 0.6638, 0.0019], ["Ga", 0.3332, 0.1684, 0.9997], ["Ga", 0.5058, 0.5006, 0.0005], ["Ga", 0.6628, 0.8299, 0.9975], ["Ga", 0.5015, 0.9982, 0.9996], ["Ga", 0.6669, 0.3346, 0.9973], ["Ga", 0.8364, 0.6745, 0.0024], ["Ga", 0.8345, 0.1679, 0.0076], ["N", 0.1706, 0.6693, 0.0143], ["N", 0.3371, 0.003, 0.014], ["N", 0.1694, 0.1737, 0.014], ["N", 0.3341, 0.4945, 0.0142], ["N", 0.5019, 0.8345, 0.0146], ["N", 0.503, 0.3322, 0.0139], ["N", 0.6679, 0.6713, 0.0152], ["N", 0.8324, 0.9984, 0.013], ["N", 0.6677, 0.1699, 0.0138], ["N", 0.8321, 0.501, 0.0132], ["N", 0.0064, 0.8417, 0.0143], ["N", 0.9995, 0.3379, 0.0144], ["Ga", 0.1674, 0.6674, 0.0574], ["Ga", 0.3337, 0.0005, 0.0571], ["Ga", 0.1675, 0.1681, 0.0569], ["Ga", 0.3333, 0.4984, 0.0572], ["Ga", 0.5007, 0.8337, 0.0574], ["Ga", 0.5004, 0.3331, 0.057], ["Ga", 0.6663, 0.6673, 0.0577], ["Ga", 0.833, 0.9971, 0.0575], ["Ga", 0.6649, 0.1674, 0.0579], ["Ga", 0.8327, 0.4993, 0.0569], ["Ga", 0.0016, 0.835, 0.0574], ["Ga", 0.0025, 0.3359, 0.0581], ["N", 0.0, 0.5, 0.0716], ["N", 0.1667, 0.8333, 0.0716], ["N", 0.0, 0.0, 0.0716], ["N", 0.1667, 0.3333, 0.0716], ["N", 0.3333, 0.6667, 0.0716], ["N", 0.3333, 0.1667, 0.0716], ["N", 0.5, 0.5, 0.0716], ["N", 0.6667, 0.8333, 0.0716], ["N", 0.5, 0.0, 0.0716], ["N", 0.6667, 0.3333, 0.0716], ["N", 0.8333, 0.6667, 0.0716], ["N", 0.8333, 0.1667, 0.0716], ["Ga", 0.0, 0.5, 0.1149], ["Ga", 0.1667, 0.8333, 0.1149], ["Ga", 0.0, 0.0, 0.1149], ["Ga", 0.1667, 0.3333, 0.1149], ["Ga", 0.3333, 0.6667, 0.1149], ["Ga", 0.3333, 0.1667, 0.1149], ["Ga", 0.5, 0.5, 0.1149], ["Ga", 0.6667, 0.8333, 0.1149], ["Ga", 0.5, 0.0, 0.1149], ["Ga", 0.6667, 0.3333, 0.1149], ["Ga", 0.8333, 0.6667, 0.1149], ["Ga", 0.8333, 0.1667, 0.1149], ["N", 0.1667, 0.6667, 0.129], ["N", 0.3333, 1.0, 0.129], ["N", 0.1667, 0.1667, 0.129], ["N", 0.3333, 0.5, 0.129], ["N", 0.5, 0.8333, 0.129], ["N", 0.5, 0.3333, 0.129], ["N", 0.6667, 0.6667, 0.129], ["N", 0.8333, 1.0, 0.129], ["N", 0.6667, 0.1667, 0.129], ["N", 0.8333, 0.5, 0.129], ["N", 0.0, 0.8333, 0.129], ["N", 1.0, 0.3333, 0.129], ["Ga", 0.1667, 0.6667, 0.1723], ["Ga", 0.3333, 1.0, 0.1723], ["Ga", 0.1667, 0.1667, 0.1723], ["Ga", 0.3333, 0.5, 0.1723], ["Ga", 0.5, 0.8333, 0.1723], ["Ga", 0.5, 0.3333, 0.1723], ["Ga", 0.6667, 0.6667, 0.1723], ["Ga", 0.8333, 1.0, 0.1723], ["Ga", 0.6667, 0.1667, 0.1723], ["Ga", 0.8333, 0.5, 0.1723], ["Ga", 0.0, 0.8333, 0.1723], ["Ga", 1.0, 0.3333, 0.1723], ["N", 0.0, 0.5, 0.1865], ["N", 0.1667, 0.8333, 0.1865], ["N", 0.0, 0.0, 0.1865], ["N", 0.1667, 0.3333, 0.1865], ["N", 0.3333, 0.6667, 0.1865], ["N", 0.3333, 0.1667, 0.1865], ["N", 0.5, 0.5, 0.1865], ["N", 0.6667, 0.8333, 0.1865], ["N", 0.5, 0.0, 0.1865], ["N", 0.6667, 0.3333, 0.1865], ["N", 0.8333, 0.6667, 0.1865], ["N", 0.8333, 0.1667, 0.1865], ["Ga", 0.0, 0.5, 0.2297], ["Ga", 0.1667, 0.8333, 0.2297], ["Ga", 0.0, 0.0, 0.2297], ["Ga", 0.1667, 0.3333, 0.2297], ["Ga", 0.3333, 0.6667, 0.2297], ["Ga", 0.3333, 0.1667, 0.2297], ["Ga", 0.5, 0.5, 0.2297], ["Ga", 0.6667, 0.8333, 0.2297], ["Ga", 0.5, 0.0, 0.2297], ["Ga", 0.6667, 0.3333, 0.2297], ["Ga", 0.8333, 0.6667, 0.2297], ["Ga", 0.8333, 0.1667, 0.2297], ["N", 0.1667, 0.6667, 0.2439], ["N", 0.3333, 1.0, 0.2439], ["N", 0.1667, 0.1667, 0.2439], ["N", 0.3333, 0.5, 0.2439], ["N", 0.5, 0.8333, 0.2439], ["N", 0.5, 0.3333, 0.2439], ["N", 0.6667, 0.6667, 0.2439], ["N", 0.8333, 1.0, 0.2439], ["N", 0.6667, 0.1667, 0.2439], ["N", 0.8333, 0.5, 0.2439], ["N", 0.0, 0.8333, 0.2439], ["N", 1.0, 0.3333, 0.2439], ["H", 0.3333, 1.0, 0.2665], ["H", 0.1667, 0.1667, 0.2665], ["H", 0.3333, 0.5, 0.2665], ["H", 0.5, 0.8333, 0.2665], ["H", 0.6667, 0.6667, 0.2665], ["H", 0.6667, 0.1667, 0.2665], ["H", 0.8333, 0.5, 0.2665], ["H", 0.0, 0.8333, 0.2665], ["H", 1.0, 0.3333, 0.2665], ["O", 0.0955, 0.5808, 0.7092], ["Sm", 0.0154, 0.8621, 0.9363], ["Sc", 0.1736, 0.4957, 0.6816], ["O", 0.1167, 0.568, 0.8429], ["Sm", 0.6074, 0.0587, 0.753], ["O", 0.3891, 0.2001, 0.8991], ["O", 0.5254, 0.0158, 0.9595], ["O", 0.2335, 0.407, 0.7147], ["O", 0.8654, 0.4967, 0.8112], ["O", 0.0847, 0.0252, 0.8965], ["O", 0.8451, 0.6952, 0.9623], ["O", 0.4118, 0.7683, 0.7243], ["O", 0.2471, 0.3449, 0.7765], ["O", 0.026, 0.0347, 0.9586], ["O", 0.3186, 0.1731, 0.6631], ["O", 0.8372, 0.1848, 0.8473], ["Sm", 0.4808, 0.4053, 0.8733], ["O", 0.0988, 0.0787, 0.7244], ["Sc", 0.6258, 0.9483, 0.9262], ["O", 0.6887, 0.2045, 0.793], ["Sm", 0.8531, 0.384, 0.7655], ["O", 0.9992, 0.4761, 0.6581], ["O", 0.4398, 0.7535, 0.9068], ["Sm", 0.206, 0.2309, 0.9285], ["Sc", 0.3478, 0.3501, 0.6865], ["Sm", 0.2408, 0.0408, 0.7561], ["O", 0.6619, 0.3309, 0.9544], ["Sc", 0.027, 0.6442, 0.8774], ["Sc", 0.4827, 0.148, 0.937], ["O", 0.224, 0.8382, 0.8807], ["O", 0.1936, 0.882, 0.7242], ["Sc", 0.9516, 0.8866, 0.8132], ["O", 0.5887, 0.3129, 0.8456], ["O", 0.6564, 0.9172, 0.7803], ["Sm", 0.967, 0.3602, 0.9243], ["O", 0.9995, 0.6127, 0.76], ["Sc", 0.4879, 0.1384, 0.8124], ["O", 0.0139, 0.3626, 0.7987], ["Sm", 0.8449, 0.1134, 0.8017], ["O", 0.7842, 0.8127, 0.7169], ["Sc", 0.632, 0.3945, 0.7169], ["O", 0.0192, 0.525, 0.9591], ["O", 0.6281, 0.5668, 0.9047], ["Sm", 0.078, 0.6924, 0.8046], ["Sc", 0.9307, 0.3935, 0.8366], ["O", 0.2776, 0.0862, 0.8331], ["Sm", 0.9083, 0.0819, 0.8806], ["O", 0.548, 0.5506, 0.7208], ["Sc", 0.9737, 0.6191, 0.6793], ["O", 0.8443, 0.1406, 0.6618], ["O", 0.5084, 0.5, 0.6622], ["Sm", 0.668, 0.1954, 0.8729], ["O", 0.1212, 0.3266, 0.9579], ["O", 0.8715, 0.4202, 0.8796], ["O", 0.813, 0.9157, 0.8391], ["O", 0.357, 0.4497, 0.9085], ["Sc", 0.2119, 0.7185, 0.7391], ["O", 0.6591, 0.8165, 0.6632], ["O", 0.2513, 0.6892, 0.782], ["O", 0.3371, 0.169, 0.9588], ["Sm", 0.6013, 0.7616, 0.8179], ["Sc", 0.2471, 0.0293, 0.875], ["O", 0.621, 0.5965, 0.844], ["Sc", 0.4129, 0.8575, 0.8714], ["O", 0.4972, 0.9948, 0.662], ["O", 0.8127, 0.5761, 0.7084], ["O", 0.131, 0.803, 0.6611], ["O", 0.685, 0.4678, 0.7602], ["Sc", 0.2086, 0.6814, 0.942], ["O", 0.0407, 0.0961, 0.8006], ["Sm", 0.159, 0.9893, 0.6852], ["O", 0.9099, 0.6815, 0.9056], ["Sc", 0.4384, 0.4163, 0.7576], ["O", 0.3405, 0.6398, 0.9616], ["O", 0.9756, 0.7614, 0.8441], ["O", 0.7523, 0.8873, 0.9007], ["O", 0.1938, 0.3454, 0.6596], ["Sm", 0.7834, 0.7368, 0.8757], ["Sc", 0.4901, 0.6278, 0.9341], ["Sm", 0.6643, 0.4844, 0.809], ["O", 0.5132, 0.0318, 0.9024], ["O", 0.7896, 0.1483, 0.9122], ["Sc", 0.6875, 0.6496, 0.6838], ["O", 0.128, 0.5732, 0.9055], ["Sc", 0.485, 0.8311, 0.6826], ["O", 0.1773, 0.8341, 0.9584], ["Sm", 0.0826, 0.2457, 0.7439], ["O", 0.6331, 0.8185, 0.9574], ["O", 0.4153, 0.0286, 0.774], ["Sm", 0.5852, 0.751, 0.7441], ["Sm", 0.2547, 0.5168, 0.8775], ["O", 0.0794, 0.2923, 0.8951], ["O", 0.8691, 0.1872, 0.7535], ["O", 0.6592, 0.9827, 0.7091], ["Sm", 0.8764, 0.7101, 0.7491], ["O", 0.9818, 0.9804, 0.6617], ["O", 0.5162, 0.0194, 0.8433], ["Sm", 0.2606, 0.5268, 0.8042], ["O", 0.6606, 0.3407, 0.6657], ["O", 0.5454, 0.5151, 0.9608], ["Sc", 0.246, 0.2329, 0.8139], ["O", 0.0702, 0.8674, 0.7814], ["Sm", 0.6871, 0.1728, 0.6813], ["Sc", 0.7192, 0.5323, 0.9385], ["O", 0.4121, 0.2716, 0.7254], ["O", 0.4831, 0.6004, 0.7823], ["O", 0.3333, 0.6628, 0.661], ["O", 0.2949, 0.388, 0.8427], ["O", 0.4056, 0.6968, 0.8437], ["O", 0.4418, 0.2958, 0.7937], ["Sc", 0.8278, 0.9742, 0.687], ["O", 0.7816, 0.7338, 0.7905], ["O", 0.6909, 0.2567, 0.726], ["O", 0.8362, 0.6661, 0.6571]]}, "structure_after_r2scan": {"lattice_angstrom": [[9.567, 5.524, 0.0], [-9.567, 5.524, 0.0], [0.0, 0.0, 45.219]], "sites_fractional": [["Ga", 0.9968, 0.4933, 0.6175], ["Ga", 0.1618, 0.8276, 0.6209], ["Ga", 0.9978, 0.9958, 0.6199], ["Ga", 0.1688, 0.3316, 0.6192], ["Ga", 0.3319, 0.6644, 0.6197], ["Ga", 0.3333, 0.1707, 0.6212], ["Ga", 0.498, 0.5004, 0.6188], ["Ga", 0.6658, 0.8305, 0.6197], ["Ga", 0.4967, 0.0001, 0.62], ["Ga", 0.6652, 0.3443, 0.6235], ["Ga", 0.8351, 0.6692, 0.6168], ["Ga", 0.8429, 0.1628, 0.6203], ["N", 0.1655, 0.6644, 0.6058], ["N", 0.3298, 0.9996, 0.6074], ["N", 0.1646, 0.1635, 0.6059], ["N", 0.3332, 0.5008, 0.6049], ["N", 0.4996, 0.8339, 0.6065], ["N", 0.4995, 0.3334, 0.606], ["N", 0.6653, 0.6663, 0.605], ["N", 0.8314, 0.9945, 0.6053], ["N", 0.671, 0.1716, 0.6096], ["N", 0.8315, 0.4983, 0.6054], ["N", 0.0024, 0.8343, 0.6046], ["N", 0.0015, 0.3292, 0.605], ["Ga", 0.1669, 0.6671, 0.5629], ["Ga", 0.3322, 0.0, 0.5637], ["Ga", 0.1665, 0.1661, 0.5631], ["Ga", 0.3333, 0.5002, 0.5625], ["Ga", 0.5001, 0.8333, 0.5632], ["Ga", 0.5003, 0.3331, 0.5632], ["Ga", 0.6662, 0.6668, 0.5624], ["Ga", 0.8333, 0.9992, 0.5627], ["Ga", 0.6679, 0.1685, 0.5646], ["Ga", 0.8322, 0.4989, 0.5627], ["Ga", 0.001, 0.8342, 0.5624], ["Ga", 0.0004, 0.3325, 0.5624], ["N", 0.0, 0.5, 0.5489], ["N", 0.1667, 0.8333, 0.5489], ["N", 0.0, 0.0, 0.5489], ["N", 0.1667, 0.3333, 0.5489], ["N", 0.3333, 0.6667, 0.5489], ["N", 0.3333, 0.1667, 0.5489], ["N", 0.5, 0.5, 0.5489], ["N", 0.6667, 0.8333, 0.5489], ["N", 0.5, 0.0, 0.5489], ["N", 0.6667, 0.3333, 0.5489], ["N", 0.8333, 0.6667, 0.5489], ["N", 0.8333, 0.1667, 0.5489], ["Ga", 0.0, 0.5, 0.5056], ["Ga", 0.1667, 0.8333, 0.5056], ["Ga", 0.0, 0.0, 0.5056], ["Ga", 0.1667, 0.3333, 0.5056], ["Ga", 0.3333, 0.6667, 0.5056], ["Ga", 0.3333, 0.1667, 0.5056], ["Ga", 0.5, 0.5, 0.5056], ["Ga", 0.6667, 0.8333, 0.5056], ["Ga", 0.5, 0.0, 0.5056], ["Ga", 0.6667, 0.3333, 0.5056], ["Ga", 0.8333, 0.6667, 0.5056], ["Ga", 0.8333, 0.1667, 0.5056], ["N", 0.1667, 0.6667, 0.4915], ["N", 0.3333, 1.0, 0.4915], ["N", 0.1667, 0.1667, 0.4915], ["N", 0.3333, 0.5, 0.4915], ["N", 0.5, 0.8333, 0.4915], ["N", 0.5, 0.3333, 0.4915], ["N", 0.6667, 0.6667, 0.4915], ["N", 0.8333, 1.0, 0.4915], ["N", 0.6667, 0.1667, 0.4915], ["N", 0.8333, 0.5, 0.4915], ["N", 0.0, 0.8333, 0.4915], ["N", 1.0, 0.3333, 0.4915], ["Ga", 0.1667, 0.6667, 0.4482], ["Ga", 0.3333, 1.0, 0.4482], ["Ga", 0.1667, 0.1667, 0.4482], ["Ga", 0.3333, 0.5, 0.4482], ["Ga", 0.5, 0.8333, 0.4482], ["Ga", 0.5, 0.3333, 0.4482], ["Ga", 0.6667, 0.6667, 0.4482], ["Ga", 0.8333, 1.0, 0.4482], ["Ga", 0.6667, 0.1667, 0.4482], ["Ga", 0.8333, 0.5, 0.4482], ["Ga", 0.0, 0.8333, 0.4482], ["Ga", 1.0, 0.3333, 0.4482], ["N", 0.0, 0.5, 0.434], ["N", 0.1667, 0.8333, 0.434], ["N", 0.0, 0.0, 0.434], ["N", 0.1667, 0.3333, 0.434], ["N", 0.3333, 0.6667, 0.434], ["N", 0.3333, 0.1667, 0.434], ["N", 0.5, 0.5, 0.434], ["N", 0.6667, 0.8333, 0.434], ["N", 0.5, 0.0, 0.434], ["N", 0.6667, 0.3333, 0.434], ["N", 0.8333, 0.6667, 0.434], ["N", 0.8333, 0.1667, 0.434], ["Ga", 0.0, 0.5, 0.3907], ["Ga", 0.1667, 0.8333, 0.3907], ["Ga", 0.0, 0.0, 0.3907], ["Ga", 0.1667, 0.3333, 0.3907], ["Ga", 0.3333, 0.6667, 0.3907], ["Ga", 0.3333, 0.1667, 0.3907], ["Ga", 0.5, 0.5, 0.3907], ["Ga", 0.6667, 0.8333, 0.3907], ["Ga", 0.5, 0.0, 0.3907], ["Ga", 0.6667, 0.3333, 0.3907], ["Ga", 0.8333, 0.6667, 0.3907], ["Ga", 0.8333, 0.1667, 0.3907], ["N", 0.1667, 0.6667, 0.3766], ["N", 0.3333, 1.0, 0.3766], ["N", 0.1667, 0.1667, 0.3766], ["N", 0.3333, 0.5, 0.3766], ["N", 0.5, 0.8333, 0.3766], ["N", 0.5, 0.3333, 0.3766], ["N", 0.6667, 0.6667, 0.3766], ["N", 0.8333, 1.0, 0.3766], ["N", 0.6667, 0.1667, 0.3766], ["N", 0.8333, 0.5, 0.3766], ["N", 0.0, 0.8333, 0.3766], ["N", 1.0, 0.3333, 0.3766], ["H", 0.3333, 1.0, 0.354], ["H", 0.1667, 0.1667, 0.354], ["H", 0.3333, 0.5, 0.354], ["H", 0.5, 0.8333, 0.354], ["H", 0.6667, 0.6667, 0.354], ["H", 0.6667, 0.1667, 0.354], ["H", 0.8333, 0.5, 0.354], ["H", 0.0, 0.8333, 0.354], ["H", 1.0, 0.3333, 0.354], ["Ga", 0.0033, 0.509, 0.0002], ["Ga", 0.1752, 0.836, 0.0007], ["Ga", 0.0041, 0.0066, 0.999], ["Ga", 0.1609, 0.3356, 0.9988], ["Ga", 0.3365, 0.6614, 0.0024], ["Ga", 0.3327, 0.1672, 0.0006], ["Ga", 0.5043, 0.4992, 0.0011], ["Ga", 0.6608, 0.8278, 0.9975], ["Ga", 0.5017, 0.9979, 0.0009], ["Ga", 0.6674, 0.3342, 0.9976], ["Ga", 0.8349, 0.6727, 0.0028], ["Ga", 0.8354, 0.168, 0.0077], ["N", 0.1719, 0.6692, 0.0154], ["N", 0.3378, 0.0031, 0.0148], ["N", 0.1676, 0.1718, 0.0142], ["N", 0.3332, 0.4927, 0.0149], ["N", 0.5007, 0.8326, 0.0149], ["N", 0.5031, 0.3313, 0.0142], ["N", 0.6669, 0.6703, 0.0155], ["N", 0.8311, 0.9973, 0.0132], ["N", 0.6686, 0.1702, 0.0142], ["N", 0.8314, 0.5003, 0.0138], ["N", 0.0076, 0.8398, 0.0141], ["N", 0.9986, 0.3389, 0.0153], ["Ga", 0.1676, 0.6675, 0.0578], ["Ga", 0.3335, 0.0003, 0.0575], ["Ga", 0.1672, 0.1678, 0.057], ["Ga", 0.3333, 0.4983, 0.0575], ["Ga", 0.5004, 0.8332, 0.0575], ["Ga", 0.5006, 0.3331, 0.0571], ["Ga", 0.6661, 0.6673, 0.0577], ["Ga", 0.8326, 0.9968, 0.0574], ["Ga", 0.6652, 0.1678, 0.0579], ["Ga", 0.8325, 0.4991, 0.057], ["Ga", 0.0019, 0.8348, 0.0572], ["Ga", 0.0021, 0.3361, 0.0584], ["N", 0.0, 0.5, 0.0716], ["N", 0.1667, 0.8333, 0.0716], ["N", 0.0, 0.0, 0.0716], ["N", 0.1667, 0.3333, 0.0716], ["N", 0.3333, 0.6667, 0.0716], ["N", 0.3333, 0.1667, 0.0716], ["N", 0.5, 0.5, 0.0716], ["N", 0.6667, 0.8333, 0.0716], ["N", 0.5, 0.0, 0.0716], ["N", 0.6667, 0.3333, 0.0716], ["N", 0.8333, 0.6667, 0.0716], ["N", 0.8333, 0.1667, 0.0716], ["Ga", 0.0, 0.5, 0.1149], ["Ga", 0.1667, 0.8333, 0.1149], ["Ga", 0.0, 0.0, 0.1149], ["Ga", 0.1667, 0.3333, 0.1149], ["Ga", 0.3333, 0.6667, 0.1149], ["Ga", 0.3333, 0.1667, 0.1149], ["Ga", 0.5, 0.5, 0.1149], ["Ga", 0.6667, 0.8333, 0.1149], ["Ga", 0.5, 0.0, 0.1149], ["Ga", 0.6667, 0.3333, 0.1149], ["Ga", 0.8333, 0.6667, 0.1149], ["Ga", 0.8333, 0.1667, 0.1149], ["N", 0.1667, 0.6667, 0.129], ["N", 0.3333, 1.0, 0.129], ["N", 0.1667, 0.1667, 0.129], ["N", 0.3333, 0.5, 0.129], ["N", 0.5, 0.8333, 0.129], ["N", 0.5, 0.3333, 0.129], ["N", 0.6667, 0.6667, 0.129], ["N", 0.8333, 1.0, 0.129], ["N", 0.6667, 0.1667, 0.129], ["N", 0.8333, 0.5, 0.129], ["N", 0.0, 0.8333, 0.129], ["N", 1.0, 0.3333, 0.129], ["Ga", 0.1667, 0.6667, 0.1723], ["Ga", 0.3333, 1.0, 0.1723], ["Ga", 0.1667, 0.1667, 0.1723], ["Ga", 0.3333, 0.5, 0.1723], ["Ga", 0.5, 0.8333, 0.1723], ["Ga", 0.5, 0.3333, 0.1723], ["Ga", 0.6667, 0.6667, 0.1723], ["Ga", 0.8333, 1.0, 0.1723], ["Ga", 0.6667, 0.1667, 0.1723], ["Ga", 0.8333, 0.5, 0.1723], ["Ga", 0.0, 0.8333, 0.1723], ["Ga", 1.0, 0.3333, 0.1723], ["N", 0.0, 0.5, 0.1865], ["N", 0.1667, 0.8333, 0.1865], ["N", 0.0, 0.0, 0.1865], ["N", 0.1667, 0.3333, 0.1865], ["N", 0.3333, 0.6667, 0.1865], ["N", 0.3333, 0.1667, 0.1865], ["N", 0.5, 0.5, 0.1865], ["N", 0.6667, 0.8333, 0.1865], ["N", 0.5, 0.0, 0.1865], ["N", 0.6667, 0.3333, 0.1865], ["N", 0.8333, 0.6667, 0.1865], ["N", 0.8333, 0.1667, 0.1865], ["Ga", 0.0, 0.5, 0.2297], ["Ga", 0.1667, 0.8333, 0.2297], ["Ga", 0.0, 0.0, 0.2297], ["Ga", 0.1667, 0.3333, 0.2297], ["Ga", 0.3333, 0.6667, 0.2297], ["Ga", 0.3333, 0.1667, 0.2297], ["Ga", 0.5, 0.5, 0.2297], ["Ga", 0.6667, 0.8333, 0.2297], ["Ga", 0.5, 0.0, 0.2297], ["Ga", 0.6667, 0.3333, 0.2297], ["Ga", 0.8333, 0.6667, 0.2297], ["Ga", 0.8333, 0.1667, 0.2297], ["N", 0.1667, 0.6667, 0.2439], ["N", 0.3333, 1.0, 0.2439], ["N", 0.1667, 0.1667, 0.2439], ["N", 0.3333, 0.5, 0.2439], ["N", 0.5, 0.8333, 0.2439], ["N", 0.5, 0.3333, 0.2439], ["N", 0.6667, 0.6667, 0.2439], ["N", 0.8333, 1.0, 0.2439], ["N", 0.6667, 0.1667, 0.2439], ["N", 0.8333, 0.5, 0.2439], ["N", 0.0, 0.8333, 0.2439], ["N", 1.0, 0.3333, 0.2439], ["H", 0.3333, 1.0, 0.2665], ["H", 0.1667, 0.1667, 0.2665], ["H", 0.3333, 0.5, 0.2665], ["H", 0.5, 0.8333, 0.2665], ["H", 0.6667, 0.6667, 0.2665], ["H", 0.6667, 0.1667, 0.2665], ["H", 0.8333, 0.5, 0.2665], ["H", 0.0, 0.8333, 0.2665], ["H", 1.0, 0.3333, 0.2665], ["O", 0.0886, 0.5788, 0.7092], ["Sm", 0.023, 0.8511, 0.9371], ["Sc", 0.1693, 0.5004, 0.6806], ["O", 0.0922, 0.5551, 0.8437], ["Sm", 0.5951, 0.0461, 0.7496], ["O", 0.3912, 0.1868, 0.8994], ["O", 0.5269, 0.0165, 0.9611], ["O", 0.2276, 0.4147, 0.7137], ["O", 0.853, 0.5001, 0.8087], ["O", 0.0722, 0.0159, 0.8965], ["O", 0.8391, 0.69, 0.963], ["O", 0.4127, 0.7835, 0.7236], ["O", 0.2277, 0.3175, 0.7759], ["O", 0.016, 0.0231, 0.959], ["O", 0.329, 0.1897, 0.6616], ["O", 0.8203, 0.1848, 0.8477], ["Sm", 0.469, 0.3958, 0.8734], ["O", 0.0166, 0.0258, 0.7209], ["Sc", 0.6159, 0.9449, 0.9278], ["O", 0.6739, 0.1994, 0.7918], ["Sm", 0.843, 0.3888, 0.7626], ["O", 0.9907, 0.4761, 0.6579], ["O", 0.3993, 0.7264, 0.9091], ["Sm", 0.1917, 0.2211, 0.9301], ["Sc", 0.3484, 0.3624, 0.6854], ["Sm", 0.2491, 0.05, 0.7595], ["O", 0.6634, 0.3287, 0.9546], ["Sc", 0.0068, 0.6308, 0.8781], ["Sc", 0.4761, 0.1401, 0.9384], ["O", 0.2071, 0.8275, 0.8836], ["O", 0.165, 0.8728, 0.7263], ["Sc", 0.9314, 0.8765, 0.8143], ["O", 0.5753, 0.3044, 0.8425], ["O", 0.6413, 0.9051, 0.7786], ["Sm", 0.949, 0.3557, 0.9284], ["O", 0.9998, 0.6275, 0.7597], ["Sc", 0.482, 0.1262, 0.8123], ["O", 0.9948, 0.3575, 0.7985], ["Sm", 0.8306, 0.1084, 0.8016], ["O", 0.7505, 0.7905, 0.7146], ["Sc", 0.6362, 0.4026, 0.7129], ["O", 0.0231, 0.5372, 0.9607], ["O", 0.6142, 0.5627, 0.9061], ["Sm", 0.0785, 0.6979, 0.8052], ["Sc", 0.9031, 0.3901, 0.8356], ["O", 0.272, 0.075, 0.835], ["Sm", 0.8931, 0.0776, 0.8804], ["O", 0.5201, 0.5109, 0.7159], ["Sc", 0.9727, 0.624, 0.6796], ["O", 0.8582, 0.1407, 0.6607], ["O", 0.5025, 0.508, 0.6591], ["Sm", 0.6463, 0.1882, 0.8747], ["O", 0.1028, 0.3161, 0.9602], ["O", 0.8476, 0.418, 0.8788], ["O", 0.7922, 0.9086, 0.8388], ["O", 0.3453, 0.4386, 0.9105], ["Sc", 0.2052, 0.7175, 0.739], ["O", 0.6597, 0.8165, 0.6615], ["O", 0.2487, 0.6756, 0.7801], ["O", 0.3326, 0.1611, 0.96], ["Sm", 0.5752, 0.7593, 0.8191], ["Sc", 0.2358, 0.0187, 0.8762], ["O", 0.6059, 0.5943, 0.8441], ["Sc", 0.396, 0.8463, 0.8738], ["O", 0.4955, 0.9956, 0.6612], ["O", 0.8146, 0.5799, 0.7095], ["O", 0.1327, 0.807, 0.6614], ["O", 0.6372, 0.4314, 0.7575], ["Sc", 0.2206, 0.6847, 0.94], ["O", 0.0273, 0.0897, 0.8068], ["Sm", 0.1677, 0.0029, 0.6858], ["O", 0.8912, 0.6666, 0.9073], ["Sc", 0.4206, 0.3877, 0.7557], ["O", 0.3331, 0.6271, 0.9628], ["O", 0.9613, 0.7565, 0.8453], ["O", 0.7129, 0.8782, 0.8988], ["O", 0.1903, 0.3505, 0.659], ["Sm", 0.771, 0.7339, 0.8765], ["Sc", 0.4819, 0.6181, 0.9346], ["Sm", 0.646, 0.4839, 0.8059], ["O", 0.493, 0.0098, 0.9045], ["O", 0.7716, 0.14, 0.9138], ["Sc", 0.6786, 0.6469, 0.6808], ["O", 0.1046, 0.5638, 0.9067], ["Sc", 0.492, 0.8361, 0.6817], ["O", 0.1961, 0.8368, 0.9595], ["Sm", 0.0702, 0.2342, 0.7399], ["O", 0.6269, 0.8108, 0.9577], ["O", 0.3996, 0.9996, 0.7754], ["Sm", 0.5656, 0.7251, 0.7448], ["Sm", 0.2368, 0.5075, 0.8792], ["O", 0.0634, 0.286, 0.8975], ["O", 0.8579, 0.1863, 0.7517], ["O", 0.6658, 0.988, 0.7057], ["Sm", 0.9138, 0.7677, 0.7445], ["O", 0.9832, 0.9771, 0.6602], ["O", 0.504, 0.0027, 0.844], ["Sm", 0.2352, 0.5002, 0.8043], ["O", 0.66, 0.3558, 0.665], ["O", 0.5385, 0.5076, 0.9615], ["Sc", 0.2319, 0.2139, 0.8154], ["O", 0.0698, 0.8819, 0.7846], ["Sm", 0.697, 0.181, 0.678], ["Sc", 0.7142, 0.5296, 0.9387], ["O", 0.3369, 0.2279, 0.7237], ["O", 0.4726, 0.5701, 0.7831], ["O", 0.3323, 0.6668, 0.6608], ["O", 0.2823, 0.3719, 0.8434], ["O", 0.3789, 0.6868, 0.8452], ["O", 0.4114, 0.2554, 0.7905], ["Sc", 0.8373, 0.9742, 0.6881], ["O", 0.7789, 0.7381, 0.7867], ["O", 0.6779, 0.2536, 0.7233], ["O", 0.8355, 0.6679, 0.6568]]}, "definitions": "The barrier for holes is the channel's valence edge less the insulator's, and that for electrons is the insulator's conduction edge less the channel's. By our own rule, the glass's valence edge passes over one filled level for every 20 anions, which in oxides usually puts it 0.2 to 0.7 eV under the highest, and with nitrogen can put it further. Its conduction edge passes over up to as many empty levels that are spread over fewer than ten atoms.", "run_times": ["r²SCAN and HSE06 on the channel's crystal in our DFT code (4 atoms): 11 s on 16 vCPUs (Intel Xeon).", "melt, quench and vibrations of the glass with PET-MAD, 6 runs (100 atoms): 1,790 to 2,285 s each on 4 vCPUs (AMD EPYC).", "r²SCAN relaxation of the glass in our DFT code, 6 runs (100 atoms): 127 to 867 s each on 16 vCPUs (AMD EPYC, Intel Xeon).", "levels of the glass in our DFT code, once with HSE06 and twice with dielectric-dependent PBE0, 6 runs (100 atoms): 235 to 692 s each on 16 vCPUs (AMD EPYC, Intel Xeon).", "melt and quench of the insulator on the channel with PET-MAD, 10 runs (282 atoms): 685 to 1,820 s each on 16 vCPUs (AMD EPYC, Intel Xeon).", "r²SCAN relaxation of the stack in our DFT code, 10 runs (372 atoms): 380 to 919 s each on 16 vCPUs (AMD EPYC, Intel Xeon)."]}